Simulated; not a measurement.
{"series": "recombinative desorption, as the reaction changes (crystal: AlN; face: (000-1); cover of the other sites: H; site: two neighbouring top atoms)", "what_changes": "the reaction", "about": "These values are gathered from the members' own records, and the series may have further members that aren't given here. A pair of members is compared in the methods that have both. The methods disagree on it if two put it in opposite orders, each by more than any stated margin, and it's otherwise too close to tell if one is within that margin. Signs are counted likewise. A percentage is null where the mean size is within the margin. Agreement between methods doesn't show that they're right.", "quantities": [{"quantity": "the reaction energy, in eV", "methods_and_checks": ["Plane-wave PAW DFT on slabs in VASP 6.6.1, with no zero-point terms. A learned potential proposed the structures, r²SCAN+rVV10 converged them, and any other method is a single point on those. This sort of step missed our check against measurements. Against 6 measured barriers to the desorption of H₂ from Si, Ge and diamond, and of HCl and HBr from Ge, with zero-point terms added and the lowest of our mechanisms for each, r²SCAN+rVV10 was off by 0.33 eV on average (15% of their mean size), and too high in 4. On the same structures the error was 0.34 eV (15%) in HSE06-D3(BJ), 0.43 eV (19%) in rev-vdW-DF2, 0.49 eV (21%) in RPBE. Of 8 differences over 0.3 eV between those cases, r²SCAN+rVV10 had the right sign in 8, and was off by 0.63 eV (39%) on average. Most of the references rest on desorption peaks with an assumed prefactor, and are uncertain by about 15%. The largest misses, on diamond, are each for one mechanism. These checks, and any counts of repeated searches, are from calculations in our DFT code, another code. On our DFT code's structures for 81 cases, VASP's barriers and energies differed from that code's by a mean 0.016 eV in r²SCAN+rVV10 (1.4% of their mean size), by 0.009 eV or less in HSE06-D3(BJ) and RPBE (under 1%), and by 0.031 eV in rev-vdW-DF2 (3%). In the 38 quickest of 64 cases that were repeated whole, r²SCAN+rVV10's values differed by a median 0.013 eV (1%). But three of those searches ended with another path or site, and had values up to fourfold, or 1.5 eV, apart. RPBE has no dispersion term, so can put a state that dispersion binds, as it does a large adsorbed molecule, far too high. The methods' agreement is therefore also counted without it."], "members": [{"member": "C₂H₅* + H* → C₂H₆(g), at two neighbouring top atoms (N–C₂H₅ and N–H), with one top atom in four uncovered", "r²SCAN+rVV10": 3.76, "HSE06-D3(BJ)": 4.15, "rev-vdW-DF2": 3.82, "RPBE": 2.96}, {"member": "SiH₃* + H* → SiH₄(g), at two neighbouring top atoms (N–SiH₃ and N–H), with one top atom in four uncovered", "r²SCAN+rVV10": 5.26, "HSE06-D3(BJ)": 5.7, "rev-vdW-DF2": 5.19, "RPBE": 4.48}], "agreement": {"margin": 0.03, "all methods but RPBE": {"on_each_member's_sign": {"agree": 2, "disagree": 0}, "on_each_pair's_order": {"agree": 1, "disagree": 0}}, "all methods": {"on_each_member's_sign": {"agree": 2, "disagree": 0}, "on_each_pair's_order": {"agree": 1, "disagree": 0}}, "HSE06-D3(BJ) against r²SCAN+rVV10": {"on_each_member's_sign": {"agree": 2, "disagree": 0}, "on_each_pair's_order": {"agree": 1, "disagree": 0}, "mean_difference": 0.415, "mean_absolute_difference_as_percent_of_the_mean_size": 9.2, "mean_absolute_difference_in_changes_between_members_as_percent_of_their_mean_size": 3.3}, "rev-vdW-DF2 against r²SCAN+rVV10": {"on_each_member's_sign": {"agree": 2, "disagree": 0}, "on_each_pair's_order": {"agree": 1, "disagree": 0}, "mean_difference": -0.005, "mean_absolute_difference_as_percent_of_the_mean_size": 1.4, "mean_absolute_difference_in_changes_between_members_as_percent_of_their_mean_size": 8.7}, "RPBE against r²SCAN+rVV10": {"on_each_member's_sign": {"agree": 2, "disagree": 0}, "on_each_pair's_order": {"agree": 1, "disagree": 0}, "mean_difference": -0.79, "mean_absolute_difference_as_percent_of_the_mean_size": 17.5, "mean_absolute_difference_in_changes_between_members_as_percent_of_their_mean_size": 1.3}}}]}